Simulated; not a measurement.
{"formula": "C14H14O2", "space_group": "P-1", "property": "refractive index and optical absorption", "method": {"name": "r²SCAN+rVV10 by independent particles, moved to HSE06's gap, without excitons, local fields, phonons or spin–orbit coupling", "program": "dft", "known_error": "In our tests on three crystals of molecules or rare-gas atoms the refractive index was 6 to 9% too high, partly because their relaxed cells are denser than the measured ones."}, "notes": ["Local fields, which are strong in a molecule or a molecular ion, would lower the index most along its bonds, and can halve the birefringence, though they hardly changed a carbonate's.", "The onsets rest on HSE06's gap, which is too narrow in such crystals, and leave out excitons, which lower a real edge and so take back much of that error, or reverse it. In our two tests, that gap lay 0.3 and 0.4 eV above the measured edge of absorption.", "Coordinates of k are in the reciprocal axes of the conventional cell.", "The remaining notes are on the crystal's structure and ground state.", "In a crystal of molecules, the gap in r²SCAN+rVV10 was typically 35 to 45% narrower than by G₀W₀ in our tests."], "values": {"refractive_index_at_long_wavelengths": 1.75, "electronic_permittivity": 3.05, "refractive_index_at_589_nm": 1.78, "refractive_index_at_589_nm_by_polarisation": {"at 29° from b": 1.59, "at 52° from a": 1.79, "at 15° from c": 1.95}, "birefringence_at_long_wavelengths": 0.319, "birefringence_at_589_nm": 0.357, "abbe_number": 29, "onset_of_direct_absorption_at_1_per_μm_eV": 4.81, "onset_above_band_gap_eV": 0.0, "onset_of_direct_absorption_at_10_per_μm_eV": 5.25, "direct_absorption_at_589_nm_per_μm": 0, "efficiency_of_an_ideal_solar_cell_0.5_μm_thick_by_direct_absorption_percent": 0.0}, "structure": {"cell": {"a": 5.172, "b": 9.764, "c": 10.857, "alpha": 88.9, "beta": 107.29, "gamma": 102.98}, "sites": [["C", "2i", 0.0372, 0.3302, 0.196], ["C", "2i", 0.0627, 0.3185, 0.9806], ["C", "2i", 0.0914, 0.3477, 0.7649], ["C", "2i", 0.1407, 0.9819, 0.3298], ["C", "2i", 0.1703, 0.8859, 0.4398], ["C", "2i", 0.1923, 0.7779, 0.0596], ["C", "2i", 0.2027, 0.9596, 0.222], ["C", "2i", 0.1812, 0.3729, 0.1071], ["C", "2i", 0.2212, 0.7641, 0.8421], ["C", "2i", 0.2176, 0.714, 0.2836], ["C", "2i", 0.3035, 0.8315, 0.1981], ["C", "2i", 0.3345, 0.8169, 0.9693], ["C", "2i", 0.2997, 0.6592, 0.5232], ["C", "2i", 0.3171, 0.7707, 0.4246], ["H", "2i", 0.0361, 0.1627, 0.5513], ["H", "2i", 0.0644, 0.075, 0.3391], ["H", "2i", 0.0856, 0.6169, 0.5224], ["H", "2i", 0.1264, 0.3719, 0.2953], ["H", "2i", 0.1781, 0.0349, 0.1466], ["H", "2i", 0.2843, 0.9468, 0.5312], ["H", "2i", 0.3356, 0.7958, 0.7734], ["H", "2i", 0.3186, 0.6288, 0.2747], ["H", "2i", 0.3809, 0.4476, 0.1339], ["H", "2i", 0.3832, 0.5714, 0.504], ["H", "2i", 0.4215, 0.7033, 0.6202], ["H", "2i", 0.4621, 0.1794, 0.5585], ["H", "2i", 0.5388, 0.8878, 1.0008], ["H", "2i", 0.5317, 0.8587, 0.2242], ["O", "2i", 0.214, 0.3629, 0.8952], ["O", "2i", 0.2397, 0.3881, 0.6979]], "relaxed_in": "r²SCAN+rVV10", "starting_structure": "a measured one from the Crystallography Open Database"}, "ground_state": {"method": "r²SCAN+rVV10", "program": "dft", "energy_above_hull_meV_per_atom": 165, "magnetic_order": "none"}, "notes_on_the_results": {"notes": ["Every transition is moved up by 0.83 eV, which makes the least direct gap 4.81 eV, as in HSE06. That is also its band gap.", "The transition across r²SCAN+rVV10's least direct gap, at the zone-boundary point k = (0.5, 0, 0), is weak: its Kane energy 2|p|²/m is 0.83 eV, as a mean over polarisations. The first transition at that point whose mean Kane energy is 1 eV or more lies 0.65 eV higher.", "Some polarisation reaches 1 per μm at 4.81 eV, and at 5.19 eV all of them do, a spread of 0.39 eV. The first polarisation lies at 42° from a and the last at 43° from b, 88° apart.", "Up to 12 eV, the mean ε₂, smoothed by 0.1 eV, has peaks of 4.8 at 5.5 eV and 2.3 at 6.8 eV.", "The remaining notes are on the crystal's structure and ground state.", "Its volume ends 7% smaller than in the measured structure from which it began. The calculation leaves out thermal and zero-point expansion."]}, "run_times": {"this_property": ["HSE06 single point with band energies (60 atoms, 12 k-points, bands at 5 k-points): 35 s on 16 vCPUs (Intel Xeon).", "r²SCAN+rVV10 single point with independent-particle optics (60 atoms, 40 k-points, 20-point k-mesh for the optics, 215 bands, k·p interpolation between the k-points): 58 s on 16 vCPUs (Intel Xeon).", "r²SCAN+rVV10 single point with independent-particle optics (60 atoms, 40 k-points, 1 k-point for the optics, 86 empty bands): 29 s on 16 vCPUs (Intel Xeon).", "Together these used 33 vCPU-minutes."]}}